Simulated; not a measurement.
{"formula": "LaYRhPd", "space_group": "Amm2", "property": "Bader charges", "method": {"name": "r²SCAN, with Bader's analysis of the density", "program": "our DFT code", "known_error": "In our tests on over 100 crystals, our DFT code's and VASP's mean charges of an element differed by 0.01 e in the median, and by about 0.3 e at most, in perchlorates, where our DFT code's match a calculation with all the electrons."}, "notes": ["A Bader charge is not an oxidation state: in a salt it's usually smaller, and in an alloy it also counts how the atoms share the space.", "Our own script averages the atoms' charges, and gives any maximum of the density on a bond between two like atoms of a non-metal or metalloid to those atoms.", "Electrons between the atoms, as in an electride, count as an atom's unless the density has a maximum there."], "values": {"mean_charges_e": {"La": 1.31, "Y": 1.62, "Rh": -1.54, "Pd": -1.39}, "mean_basin_volumes_Å3": {"La": 22.1, "Y": 16.3, "Rh": 27.4, "Pd": 26.3}}, "structure": {"cell": {"a": 4.53, "b": 3.839, "c": 10.593}, "sites": [["La", "2a", 0, 0, 0], ["Y", "2b", 0.5, 0, 0.2806], ["Rh", "2a", 0, 0, 0.7441], ["Pd", "2b", 0.5, 0, 0.5663]], "relaxed_in": "r²SCAN", "starting_structure": "a calculated one from the Alexandria database"}, "ground_state": {"method": "r²SCAN", "program": "our DFT code", "energy_above_hull_meV_per_atom": 31, "magnetic_order": "none"}, "run_times": {"this_property": ["Our DFT code, r²SCAN single point with Bader charges (4 atoms, 2,352 k-points): 45 s on 4 vCPUs (AMD EPYC)."]}}